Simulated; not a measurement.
{"formula": "Ni4PdCu", "space_group": "C2/m", "property": "Bader charges", "method": {"name": "r²SCAN, with Bader's analysis of the density", "program": "our DFT code", "known_error": "In our tests on over 100 crystals, our DFT code's and VASP's mean charges of an element differed by 0.01 e in the median, and by about 0.3 e at most, in perchlorates, where our DFT code's match a calculation with all the electrons."}, "notes": ["Sites are numbered by element in the order of the structure's list, and are given only where an element's atoms differ by 0.05 e or more.", "A Bader charge is not an oxidation state: in a salt it's usually smaller, and in an alloy it also counts how the atoms share the space.", "Our own script averages the atoms' charges, and gives any maximum of the density on a bond between two like atoms of a non-metal or metalloid to those atoms.", "Electrons between the atoms, as in an electride, count as an atom's unless the density has a maximum there.", "The remaining notes are on the crystal's structure and ground state.", "r²SCAN can give a metal moments that are too large, or that the real one lacks, and can choose the wrong order."], "structure": {"cell": {"a": 8.017, "b": 3.565, "c": 5.075, "beta": 108.18}, "sites": [["Ni", "4i", 0.3268, 0, 0.6593], ["Ni", "4i", 0.3322, 0, 0.1746], ["Pd", "2a", 0, 0, 0], ["Cu", "2c", 0, 0, 0.5]], "relaxed_in": "r²SCAN", "starting_structure": "a calculated one from the Alexandria database"}, "values": {"mean_charges_e": {"Ni": 0.08, "Pd": -0.39, "Cu": 0.08}, "charges_of_unlike_sites_e": {"Ni1": 0.05, "Ni2": 0.1}, "mean_basin_volumes_Å3": {"Ni": 10.9, "Pd": 14.7, "Cu": 10.7}}, "ground_state": {"method": "r²SCAN", "program": "our DFT code", "energy_above_hull_meV_per_atom": 91, "magnetic_order": "ferromagnetic"}, "run_times": {"this_property": ["Our DFT code, r²SCAN single point with Bader charges (6 atoms, 1,568 k-points, spin-polarised): 53 s on 16 vCPUs (AMD EPYC)."]}}